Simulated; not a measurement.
{"formula": "La3Ag2Zn2Si4", "space_group": "Immm", "property": "electric field gradients and quadrupole couplings", "method": {"name": "r²SCAN", "program": "dft", "known_error": "In our tests on 74 crystals, 83 quadrupole couplings of various elements lay typically 10% from the measured ones, and within 25% four times in five, though small ones can be far off."}, "notes": ["The gradients are for atoms at rest. Vzz is the tensor's principal value of largest size. A coupling is the size of eQVzz/h, for the isotope's tabulated quadrupole moment Q (Stone, IAEA, INDC(NDS)-0833, 2021). A site's number counts its element's sites in the structure's order."], "caution": "Some of these results are doubtful; see the notes after them.", "values": {"sites": {"La1": {"Vzz_1e21_V_per_m2": 1.1, "asymmetry": 0.64, "Vzz_axis": "along b", "isotope": "139La", "quadrupole_coupling_size_MHz": 5.45, "highest_NQR_line_MHz": 1.12}, "La2": {"Vzz_1e21_V_per_m2": -3.18, "asymmetry": 0.98, "isotope": "139La", "quadrupole_coupling_size_MHz": 15.8, "highest_NQR_line_MHz": 3.05}, "Ag": {"Vzz_1e21_V_per_m2": -3.29, "asymmetry": 0.47}, "Zn": {"Vzz_1e21_V_per_m2": 2.96, "asymmetry": 0.66, "isotope": "67Zn", "quadrupole_coupling_size_MHz": 8.72, "highest_NQR_line_MHz": 2.44}, "Si1": {"Vzz_1e21_V_per_m2": 1.63, "asymmetry": 0.9}, "Si2": {"Vzz_1e21_V_per_m2": 1.1, "asymmetry": 0.27}}}, "structure": {"cell": {"a": 4.259, "b": 4.366, "c": 25.108}, "sites": [["La", "2a", 0, 0, 0], ["La", "4j", 0.5, 0, 0.1463], ["Ag", "4i", 0, 0, 0.2502], ["Zn", "4j", 0.5, 0, 0.4056], ["Si", "4i", 0, 0, 0.4527], ["Si", "4j", 0.5, 0, 0.3104]], "relaxed_in": "r²SCAN", "starting_structure": "a calculated one, made by putting other elements into a structure from the Materials Project or the Crystallography Open Database and relaxing it with the learned potential PET-OMat"}, "ground_state": {"method": "r²SCAN", "program": "dft", "energy_above_hull_meV_per_atom": 19, "magnetic_order": "none"}, "notes_on_the_results": {"notes": ["At La1, a coarser mesh of k-points changes the gradient by 16%.", "At Ag, Zn, Si1 and Si2, a coarser mesh of k-points may change the gradient by up to a quarter, or by 0.04 × 10²¹ V/m² where it is small.", "Where the asymmetry is near 1, Vzz's sign and axis say little."]}, "run_times": {"this_property": ["r²SCAN single point with electric field gradients (11 atoms, 880 k-points): 16 s on 16 vCPUs (AMD EPYC).", "r²SCAN single point with electric field gradients (11 atoms, 400 k-points): 31 s on 4 vCPUs (AMD EPYC).", "Together these used 6.3 vCPU-minutes."]}}